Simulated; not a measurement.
{"formula": "Ti3SbN", "space_group": "Cmcm", "property": "plasma frequency and Fermi velocity", "method": {"name": "r²SCAN", "program": "The DFT code and BoltzTraP2 26.3.1", "known_error": "In our tests on 28 metals, its plasma frequencies missed the measured ones by 13% in the median and were mostly too high, most of all in the magnets Fe and FeSn, at 1.7 and 2.6 times the measured."}, "notes": ["BoltzTraP2 interpolated the bands from 1571 irreducible k-points. The sums over the Fermi surface are at 300 K, without spin–orbit coupling. The plasma frequency is Drude's, unscreened. All electrons are taken to have one mean free path λ, which isn't calculated. Correlations that make electrons heavier are left out."], "structure": {"cell": {"a": 3.266, "b": 11.089, "c": 8.194}, "sites": [["Ti", "4c", 0, 0.0373, 0.25], ["Ti", "8f", 0, 0.3831, 0.0435], ["Sb", "4c", 0, 0.7443, 0.25], ["N", "4a", 0, 0, 0]], "relaxed_in": "r²SCAN", "starting_structure": "a calculated one, made by putting other elements into a structure from the Materials Project or the Crystallography Open Database and relaxing it with the learned potential PET-OMat"}, "values": {"plasma_frequency_eV": 2.46, "rms_fermi_velocity_1e5_m_per_s": 2.01, "resistivity_times_mean_free_path_1e-16_ohm_m2": 18.3, "lowest_plasma_frequency_eV": 1.74, "highest_plasma_frequency_eV": 2.82, "resistivity_times_mean_free_path_along_best_axis_1e-16_ohm_m2": 14.6, "resistivity_times_mean_free_path_along_worst_axis_1e-16_ohm_m2": 35.6}, "ground_state": {"method": "r²SCAN", "program": "dft", "energy_above_hull_meV_per_atom": 13, "magnetic_order": "none"}, "notes_on_the_results": {"notes": ["The plasma frequency is 2.82 eV along c, 2.69 along a and 1.74 along b, with a root mean square of 2.46. On their own k-mesh, these sums have 0.86 states per eV and atom at the Fermi level.", "The resistivity times λ is 14.6 × 10⁻¹⁶ Ω m² along a, 14.8 along c and 35.6 along b, with a harmonic mean of 18.3."]}, "run_times": {"this_property": ["r²SCAN single point with band energies, 7 runs (10 atoms, 288 k-points): from 8 s (bands at 114 k-points) to 25 s (bands at 1,571 k-points) on 16 vCPUs (AMD EPYC), summing to 1.7 min.", "BoltzTraP2, band interpolation and Boltzmann transport, 4 runs (10 atoms, 9 bands): from 3 s (114 irreducible k-points) to 12 s (1,571 irreducible k-points) on 4 vCPUs (AMD EPYC), summing to 25 s.", "Together these used 28 vCPU-minutes."]}}